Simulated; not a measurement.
{"formula": "Sr2YMnS5", "space_group": "Cmc2_1", "property": "piezoelectric response", "method": {"name": "r²SCAN+U (U = 1.7 eV on Mn), from the Berry phases and stresses of strained cells, the Born charges and the vibrations at Γ, at 0 K, with those charges from Berry phases, and with the electronic permittivity in PBEsol+U (U = 3.9 eV on Mn), in its magnetic order and averaged over that order's domains", "program": "dft", "known_error": "In our tests of r²SCAN on three crystals like wurtzite, d₃₃ was 2 to 20% from the measured one, and a soft crystal's coefficients, or those whose electrons' and atoms' parts largely cancel, can be much further off; none of those tests was on a magnet or was in r²SCAN+U."}, "notes": ["The coefficients are the independent ones of one structural domain, in Voigt's notation, with x along a and y in the plane of a and b. e is for a held strain, and d for a free crystal. Both change sign in the inverted crystal.", "The remaining notes are on the crystal's structure and ground state.", "r²SCAN can choose the wrong magnetic order, or give one to a crystal that really has none."], "caution": "Some of these results are doubtful; see the notes after them.", "values": {"largest_longitudinal_e_C_per_m2": null, "largest_longitudinal_d_pC_per_N": null, "largest_shear_d_pC_per_N": null, "size_of_hydrostatic_d_pC_per_N": null, "largest_longitudinal_g_mV_m_per_N": null, "largest_thickness_coupling_k2_percent": null, "largest_shear_thickness_coupling_k2_percent": null, "largest_clamped_film_e31f_C_per_m2": null, "largest_harvesting_figure_GPa": null, "e_C_per_m2": null, "d_pC_per_N": null}, "structure": {"cell": {"a": 4.057, "b": 17.403, "c": 12.193}, "sites": [["Sr", "4a", 0, 0.1199, 0], ["Sr", "4a", 0, 0.1245, 0.3509], ["Y", "4a", 0, 0.1998, 0.6593], ["Mn", "4a", 0, 0.4468, 0.2518], ["S", "4a", 0, 0.0324, 0.6676], ["S", "4a", 0, 0.3038, 0.0125], ["S", "4a", 0, 0.3185, 0.3159], ["S", "4a", 0, 0.3497, 0.6748], ["S", "4a", 0, 0.4993, 0.9159]], "relaxed_in": "r²SCAN", "starting_structure": "a calculated one from the Alexandria database"}, "ground_state": {"method": "r²SCAN", "program": "dft", "energy_above_hull_meV_per_atom": 60, "magnetic_order": "antiferromagnetic"}, "notes_on_the_results": {"notes": ["Those differ slightly, which adds to the error of any difference between the runs, and can by itself fail a check.", "In r²SCAN the gap is under 0.3 eV, so the crystal was relaxed again in r²SCAN+U, with a U of 1.7 eV on Mn. These results are for that crystal, and the structure that is given is the one from which it began. The new cell is 1.7% smaller, and its gap on the k-mesh is 0.35 eV.", "The numbers that follow are only as calculated, and are too unsure to count as results. In PBEsol+U the gap is only 0.08 eV, under our limit of 0.1 eV, below which the response to a field may not be converged.", "Perturbation theory here doesn't take r²SCAN with spin, so the electronic permittivity, on which k² and g rest in part, is PBEsol+U's. HSE06 gave no electronic permittivity. One of its runs stopped before its end. So PBEsol stood in for HSE06, with a U of 3.9 eV on Mn. In our tests PBEsol+U's value was 8 to 34% above HSE06's in seven magnets, and 81% in one with a narrow gap, so it doesn't compare well with another crystal's in HSE06.", "Piezoelectric stress coefficients, with x along a and y in the plane of a and b: e₁₅ = −0.03, e₂₄ = 0.23, e₃₁ = 0.18, e₃₂ = 0.95 and e₃₃ = −0.18 C/m². Strain coefficients, for a free crystal, as calculated but too unsure to count: d₁₅ = −1.3, d₂₄ = 8.4, d₃₁ = 1.4, d₃₂ = 12.8 and d₃₃ = −12.3 pC/N.", "Elastic constants, with the atoms free and no field: C₁₁ = 105, C₁₂ = 32.1, C₁₃ = 30.4, C₂₂ = 111, C₂₃ = 41.9, C₃₃ = 61.4, C₄₄ = 27.9, C₅₅ = 26.0 and C₆₆ = 31.3 GPa.", "The longitudinal e is largest in size along (x, y, z) = (0.00, 0.84, 0.54), at +0.52 C/m². Of that, +0.06 comes from the electrons with the atoms held, and +0.46 from the atoms' shifts, to which the vibration at 107 cm⁻¹ (46% Sr, 29% S and 18% Mn, by kinetic energy) gives +0.24.", "A plate's most nearly longitudinal thickness vibration has a coupling k² of up to 1.2%, with the plate's normal along (x, y, z) = (0.00, 0.79, 0.61). Along it, the static permittivity with the cell held is 27.0, and the stiffness against stretching is 98 GPa. A shear thickness vibration's k² is up to 3.5%, with the normal along (x, y, z) = (0.00, 0.51, 0.86). Its motion is along (x, y, z) = (0.00, 0.72, −0.69), with an e of 0.42 C/m² in size and a stiffness at zero field of 20.5 GPa. The static permittivity along that normal is 27.5.", "In a film that its substrate holds in the plane, the transverse coefficient e₃₁,f, which is the charge on its faces for a stretch in the plane, is up to 1.07 C/m² in size, with the film's normal along c. With that normal, e₃₁,f is +1.07 C/m² for a stretch along (x, y, z) = (0.00, 1.00, 0.00), against +0.27 for one across that. Of the +1.07, +0.54 comes from the electrons with the atoms held, and +0.53 from the atoms' shifts, to which the vibration at 246 cm⁻¹ (86% S, by kinetic energy) gives +0.32. The harvesting figure e₃₁,f²/ε is up to 4.7 GPa, with the normal along c, where the film's relative permittivity is 27.9.", "In size, the largest longitudinal d is 12.3 pC/N, along c. The largest voltage coefficient g of a plate with electrodes on its faces, which is d over the free crystal's permittivity, both along its normal, is 47.3 mV m/N, along c. The largest shear coefficient of any cut is 21.1 pC/N in size, with the field along (x, y, z) = (0.00, 0.54, 0.84), and the shear in a plane that contains the field. The hydrostatic coefficient, which is the polarisation that an equal pressure on all sides gives, is 1.9 pC/N in size. For a field along the polar axis, in whichever sense gives the larger result, the least of the three principal strain coefficients is −12.3 pC/N.", "A comparison in PBEsol, with a U of 3.9 eV on Mn, on the crystal relaxed again, gave no result. In PBEsol+U the crystal has no gap, so it screens a steady field completely. That relaxation, and any run in PBEsol with phonons or Berry phases, count in this record's times, but not in its values.", "The remaining notes are on the crystal's structure and ground state.", "Against the structure on which the magnetic orders were first compared, the lowest one's relaxation strains the crystal by up to 1.3% and shifts atoms by up to 0.14 Å.", "Calculated moments can open a gap as narrow as this crystal's in one that is really a metal, as r²SCAN's do in TaSe₂, though a real gap may also be wider."]}, "run_times": {"this_property": ["r²SCAN+U single point, 4 runs (36 atoms, spin-polarised): from 20 s (12 k-points) to 76 s (64 k-points) on 16 vCPUs, summing to 2.8 min.", "r²SCAN+U search for the lowest filling of the orbitals (36 atoms, 4 k-points, spin-polarised, light settings): 52 s on 4 vCPUs (Intel Xeon).", "r²SCAN+U relaxation (36 atoms, 24 k-points, spin-polarised, 16 steps): 2.6 min on 16 vCPUs (Intel Xeon).", "r²SCAN+U single point with band energies, 2 runs (36 atoms, 48 k-points, spin-polarised): 3.4 min (bands at 27 k-points) and 4.9 min (bands at 87 k-points) on 16 vCPUs (Intel Xeon).", "r²SCAN+U finite-difference Γ-point phonons with their ground state (36 atoms, 48 k-points, spin-polarised): 66 min on 16 vCPUs (AMD EPYC).", "r²SCAN+U single point with Berry-phase polarisation, 64 runs (36 atoms, spin-polarised): from 97 s (75 k-points) to 9.5 min (144 k-points) on 16 vCPUs, summing to 4.3 h.", "HSE06 single point (36 atoms, 12 k-points, spin-polarised): 30 min on 16 vCPUs (Intel Xeon).", "HSE06 DFPT permittivity and Born charges with their ground state, unfinished (36 atoms, 12 k-points, spin-polarised): 20 h on 32 vCPUs (Intel Xeon).", "PBEsol+U single point, 2 runs (36 atoms, 12 k-points, spin-polarised): 55 to 64 s each on 4 vCPUs (Intel Xeon).", "PBEsol+U single point, 2 runs (36 atoms, 108 k-points, spin-polarised): 60 s to 2.2 min each on 16 vCPUs (Intel Xeon).", "PBEsol+U search for the lowest filling of the orbitals (36 atoms, 4 k-points, spin-polarised, light settings): 71 s on 4 vCPUs (Intel Xeon).", "PBEsol+U single point with band energies, 4 runs (36 atoms, 108 k-points, spin-polarised): from 69 s (bands at 11 k-points) to 4.2 min (bands at 87 k-points) on 16 vCPUs (Intel Xeon), summing to 11 min.", "PBEsol+U DFPT permittivity and Born charges with their ground state (36 atoms, 48 k-points, spin-polarised): 46 min on 32 vCPUs (Intel Xeon).", "PBEsol+U DFPT permittivity and Born charges with their ground state (36 atoms, 192 k-points, further k-points of its own for the field's response, spin-polarised): 22 min on 32 vCPUs (Intel Xeon).", "PBEsol+U relaxation (36 atoms, 48 k-points, spin-polarised, 6 steps): 2.8 min on 16 vCPUs (Intel Xeon).", "Together these used 779 vCPU-hours."]}}